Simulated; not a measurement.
{"formula": "PdF4", "space_group": "P2/c", "property": "effective masses", "method": {"name": "r²SCAN+rVV10 without spin–orbit coupling or phonons, as the bare bands' conductivity masses, averaged over each edge's carriers at 300 K", "program": "The DFT code and BoltzTraP2 26.3.1"}, "notes": ["A carrier's mass is the harmonic mean over directions.", "The distance to the next band is the least at one k-point, among the states within 0.1 eV of the edge.", "Coordinates of k are in the reciprocal axes of the conventional cell.", "The remaining notes are on the crystal's structure and ground state.", "In our tests on compounds of Rh, Ir, Pd, Pt or Au with oxygen or a halogen, the gap in r²SCAN+rVV10 was typically 30 to 50% narrower than HSE06's, which may itself be too wide."], "caution": "Some of these results are doubtful; see the notes after them.", "structure": {"cell": {"a": 4.567, "b": 5.453, "c": 5.254, "beta": 92.02}, "sites": [["Pd", "2e", 0, 0.1366, 0.25], ["F", "4g", 0.2324, 0.1222, 0.5679], ["F", "4g", 0.2369, 0.3652, 0.0996]], "relaxed_in": "r²SCAN+rVV10", "starting_structure": "a calculated one from the Alexandria database"}, "values": {"electron_mass_mₑ": 4.5, "electron_masses_by_direction_mₑ": {"at 14° from [101]": 2.6, "along b": 6.2, "at 22° from [10−1]": 7.7}, "electron_density_of_states_mass_mₑ": 6.4, "effective_density_of_conduction_states_at_300_K_per_cm3": 4.1e+20, "conduction_bottom_at": "near k = (0.27, 0, −0.19)", "distance_to_the_next_conduction_band_eV": 0.21, "hole_mass_mₑ": 4.2, "hole_masses_by_direction_mₑ": {"at 3° from a": 3.5, "along b": 4.0, "at 3° from the normal to the ab plane": 5.8}, "hole_density_of_states_mass_mₑ": 4.0, "effective_density_of_valence_states_at_300_K_per_cm3": 2e+20, "valence_top_at": "zone-boundary point k = (0.5, 0.5, 0)", "distance_to_the_next_valence_band_eV": 0.15}, "ground_state": {"method": "r²SCAN+rVV10", "program": "dft", "energy_above_hull_meV_per_atom": 60, "magnetic_order": "none"}, "notes_on_the_results": {"notes": ["The gap of these bands, 1.34 eV, is well under HSE06's with spin–orbit coupling, 3.12, so their edges may be other states than the real ones, or have other shapes.", "The remaining notes are on the crystal's structure and ground state.", "The crystal lies 60 meV per atom above another structure of this formula, one from the Materials Project in space group I4_1md."], "on_the_method": {"known_error": "We have no test on bands as narrow as its electrons' and holes', whose masses depend strongly on the functional, and whose real carriers often hop as small polarons."}}, "run_times": {"this_property": ["r²SCAN+rVV10 single point with band energies, 5 runs (10 atoms, 72 k-points): from 3 s (bands at 106 k-points) to 15 s (bands at 126 k-points) on 16 vCPUs, summing to 44 s.", "r²SCAN+rVV10 single point with band energies (10 atoms, 72 k-points, bands at 1 k-point): 8 s on 4 vCPUs (Intel Xeon).", "BoltzTraP2, band interpolation and Boltzmann transport (10 atoms, 6 bands, 484 irreducible k-points): 6 s on 4 vCPUs (AMD EPYC).", "Together these used 13 vCPU-minutes."]}}